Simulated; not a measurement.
{"formula": "Zn3TeS2", "space_group": "Cc", "property": "point defect", "of": {"defect": "S vacancy", "site": ["S", "4a", 0.4005, 0.2568, 0.6369]}, "method": {"name": "DD-RSH-CAM supercell at one k-point, with the atoms held where r²SCAN left them after a search in PBEsol, and corrected for its size", "program": "VASP 6.6.1, with our DFT code for the band gap and the permittivities, and pydefect 0.10.1 for the correction", "known_error": "Seven anion vacancies' levels were 0.2 eV from measured ones on average."}, "notes": ["VASP then ran DD-RSH-CAM on six of the defect's structures and on the perfect cell, with the atoms held. Those are the states that were stable in r²SCAN or might become so, and the hybrid hasn't tested any other charge. The valence-band top is the perfect cell's highest level, moved by r²SCAN's step from its k-point to the true top, and the gap of 3.1 eV is DD-RSH-CAM's by our DFT code. These values leave out spin–orbit coupling, which narrows the ground state's gap by 0.10 eV. DD-RSH-CAM's share of exact exchange falls from 100% at short range to 16% at long range, which is the inverse of the crystal's electronic permittivity, and is half way between at 0.4 Å.", "Only the nearest neighbours are listed, so longer bonds may be left out.", "The remaining notes are on the crystal's structure and ground state.", "The gap in r²SCAN is typically 20 to 30% too narrow, by our tests."], "structure": {"cell": {"a": 6.892, "b": 11.947, "c": 6.883, "beta": 109.35}, "sites": [["Zn", "4a", 0, 0.0813, 0], ["Zn", "4a", 0.0364, 0.2355, 0.5024], ["Zn", "4a", 0.0448, 0.3992, 0.0326], ["Te", "4a", 0.4021, 0.0859, 0.1348], ["S", "4a", 0.4005, 0.2568, 0.6369], ["S", "4a", 0.4021, 0.4171, 0.1359]], "relaxed_in": "r²SCAN", "starting_structure": "a calculated one from the Alexandria database"}, "values": {"host_band_gap_eV": 3.08, "stable_charges": [2, 0, -2], "further_charges_may_be_stable": true, "transition_levels": [{"charges": "+2/0", "above_valence_band_eV": 1.36, "below_conduction_band_eV": 1.73}, {"charges": "0/-2", "above_valence_band_eV": 2.46, "below_conduction_band_eV": 0.63}]}, "ground_state": {"method": "r²SCAN", "program": "our DFT code", "energy_above_hull_meV_per_atom": 42, "magnetic_order": "none"}, "notes_on_the_results": {"notes": ["Charges from +2 to −4 were calculated, in a supercell of 48 atoms whose images lie 10.5 Å apart. There, at one mean-value k-point, away from Γ, VASP relaxed 21 defect structures with PBEsol, and then, with r²SCAN, the best at each charge that the defect held. A relaxation stops, often at its first step in the second functional, once it is predicted to gain under 4 meV more in the first or 8 meV in the second, and that gain is counted. One that runs out of steps may have up to 50 meV left. The size correction (after Kumagai and Oba) uses a static permittivity of 9.6 to 9.7 by axis. Of two sites it is on the one that is lowest at a charge of +2, by 0.03 eV in PBEsol. Its other charges were started only there, and on another site its levels may differ.", "As the Fermi level rises through the gap, the defect's charge goes from +2 to 0, then −2. (+2/0) lies 1.36 eV above the valence-band top and 1.73 eV below the conduction-band bottom. It takes more than one electron at once (negative U), and there the charge +1 lies 0.44 eV higher. (0/−2) lies 2.46 eV above the valence-band top and 0.63 eV below the conduction-band bottom. It takes more than one electron at once, but there the charge −1 lies 0.08 eV higher, so near that a negative U isn't shown.", "Counting from the valence-band top, the study from r²SCAN's energies, in HSE06's gap of 2.6 eV, has (+2/0) at 1.20 eV; (0/−2) at 1.95 eV. That puts (+2/0) 1.38 eV and (0/−2) 0.63 eV below HSE06's conduction-band bottom.", "At a charge of +2, its 4 nearest Zn (at first 2.34 to 2.38 Å away) move about 0.65 Å outwards. At a charge of 0, its 4 nearest Zn (at first 2.34 to 2.38 Å away) move by up to 0.6 Å outwards and 0.6 Å inwards. At a charge of −2, one Zn atom nearby moves 1.2 Å, and then has 1 Zn at 2.39 Å, 1 S at 2.44 Å and 1 Te at 2.73 Å, while one other Zn atom moves 1.0 Å towards the site."]}, "run_times": {"this_property": ["Our DFT code, r²SCAN DFPT permittivity and Born charges with their ground state (12 atoms, 4×4×4 k-mesh, further k-points of its own for the field's response): 1.8 min on 16 vCPUs (AMD EPYC).", "Our DFT code, RPA@r²SCAN dielectric matrix at one q-point with its ground state (12 atoms, 3 k-points, 1,115 empty bands, 150 eV screening cutoff): 22 s on 16 vCPUs (AMD EPYC).", "Our DFT code, DD-RSH-CAM single point (12 atoms, 36 k-points): 52 s on 16 vCPUs (AMD EPYC).", "Our DFT code, r²SCAN single point (12 atoms, 36 k-points): 11 s on 4 vCPUs (Intel Xeon 6975P-C).", "Our DFT code, HSE06 single point (12 atoms, 36 k-points): 83 s on 16 vCPUs (Intel Xeon).", "Our DFT code, r²SCAN single point with band energies (12 atoms, 80 k-points, bands at 4 k-points): 13 s on 4 vCPUs (Intel Xeon 6975P-C).", "Our DFT code, r²SCAN DFPT Γ-point phonons, permittivity and Born charges with their ground state (12 atoms, 4×4×4 k-mesh, further k-points of its own for the field's response): 1.8 min on 16 vCPUs (AMD EPYC).", "pydefect, finite-size charge corrections, 28 runs: 2 to 3 s each on 4 vCPUs, summing to 62 s.", "Its runs, timed or not, include those on the perfect crystal, and the semilocal search for the defect's structures."]}}